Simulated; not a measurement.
{"formula": "LiMn3(HPO4)2(PO4)", "space_group": "C2/c", "property": "magnetic ground state among collinear orders", "method": {"name": "r²SCAN+U (U = 1.7 eV on Mn)", "program": "dft", "known_error": "On oxides and halides with a U in our tests, it told rightly whether a magnet has a net moment or is an antiferromagnet in 158 of 184, missed measured ordered moments by 0.3 μB on average, and gave an order to 10 of 11 that really have none. Its competing phases and elements may have used any of our builds. Put on one zero, their energies agreed within 0.13 meV per atom in nine of ten, but about one magnetic run in fifty ended in another state."}, "notes": ["The moments are spins alone, and a site's is that within a sphere whose radius is about 0.4 of its atom's shortest bond.", "A label such as Mn1 counts that element's sites, in the structure's order.", "In our tests on oxides of divalent Mn or Ni, the gap in r²SCAN with a U was mostly too narrow, by up to 1.8 eV."], "caution": "Some of these results are doubtful; see the notes after them.", "structure": {"cell": {"a": 11.902, "b": 12.576, "c": 6.603, "beta": 115.1}, "sites": [["Li", "4e", 0, -0.0259, 0.25], ["Mn", "4e", 0, 0.7067, 0.25], ["Mn", "8f", 0.2027, 0.1595, 0.6146], ["H", "8f", 0.1289, 0.4956, 0.8171], ["P", "4e", 0, 0.3274, 0.25], ["P", "8f", 0.2051, 0.1102, 0.106], ["O", "8f", 0.0367, 0.2585, 0.4614], ["O", "8f", 0.1096, 0.3989, 0.268], ["O", "8f", 0.1363, 0.0048, 0.0862], ["O", "8f", 0.1427, 0.1683, 0.8801], ["O", "8f", 0.1558, 0.4138, 0.8542], ["O", "8f", 0.2092, 0.1796, 0.2966]], "relaxed_in": "r²SCAN+U (U = 1.7 eV on Mn)", "starting_structure": "a calculated one from the Materials Project"}, "values": {"magnetic_order": "antiferromagnetic", "kind_of_order_is_decided_in_this_method": true, "net_moment_μB_per_formula_unit": 0.0, "site_moments_μB": {"Mn1": [4.3, -4.3], "Mn2": [4.26, -4.26], "O1": [0.04, -0.04], "O4": [0.04, -0.04]}, "list_of_orders": [{"order": "the ground state's order (spins opposed in all of the Mn2–Mn2 pairs at 3.19 Å, none of the Mn1–Mn2 pairs at 3.36 Å, none at 4.23 Å, all of the Mn2–Mn2 pairs at 5.17 Å, half at 5.19 Å and none at 5.24 Å)", "energy_meV_per_magnetic_atom": -4.7}, {"order": "spins opposed in all of the Mn2–Mn2 pairs at 3.19 Å, none of the Mn1–Mn2 pairs at 3.36 Å, all at 4.23 Å, none of the Mn2–Mn2 pairs at 5.17 Å, all at 5.19 Å and all at 5.24 Å", "energy_meV_per_magnetic_atom": -4.2}, {"order": "spins opposed in all of the Mn2–Mn2 pairs at 3.19 Å, none of the Mn1–Mn2 pairs at 3.36 Å, all at 4.23 Å, none of the Mn2–Mn2 pairs at 5.17 Å, none at 5.19 Å and all at 5.24 Å", "energy_meV_per_magnetic_atom": -4.0}, {"order": "parallel spins", "energy_meV_per_magnetic_atom": 0}]}, "ground_state": {"method": "r²SCAN+U", "program": "dft", "energy_above_hull_meV_per_atom": 8}, "notes_on_the_results": {"notes": ["By their coarse meshes of k-points, the list's energies can be several meV off.", "Spins are opposed in all of the Mn2–Mn2 pairs at 3.19 Å and in none of the Mn1–Mn2 pairs at 3.36 Å.", "This is the lowest state found from 19 collinear starts. The list's distances and energies, per Mn, are from rougher runs with fewer k-points, on the structure relaxed from parallel spins. With the full k-points, and relaxed only where that promised a gain, this state lies 4.7 meV per Mn below parallel spins. Relaxing this order promised next to no gain, so its structure is the one to which the parallel start relaxed. In rougher runs, whose k-points may differ, another magnetic order lies only 2.6 meV per Mn above the one that is given, and has a gap in r²SCAN+U that is about 0.3 eV narrower. The list leaves out further states, from −3.9 up."]}}